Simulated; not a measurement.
{"formula": "Rb4Y3USe8", "space_group": "R-3m", "property": "magnetic ground state among collinear orders", "method": {"name": "r²SCAN+rVV10", "program": "dft", "known_error": "On compounds of Ce, Yb and the actinides in our tests, it told rightly whether a magnet has a net moment or is an antiferromagnet in 29 of 41, and gave moments to 30 of 43 that have no magnetic order."}, "notes": ["The moments are spins alone, and a site's is that within a sphere whose radius is about 0.4 of its atom's shortest bond.", "The values with spin–orbit coupling rest on a further run, with no atom moved and the spins started along c. All the others leave it out. A small change in an actinide's spin doesn't show that the coupling matters little.", "A partly filled 5f shell has several states in r²SCAN, and a calculation can end in one that is up to 0.1 eV per atom above the lowest, with another gap and another ranking of the magnetic orders.", "The moments on uranium are the spins alone, without the orbital moment, which opposes the spin and is usually as large or larger. The real moments on uranium, and their order, may be quite different, or they may vanish.", "r²SCAN puts the filled 5f levels of uranium too high and the empty ones too low, so the real gap may be much wider than r²SCAN's.", "The ground state's two gaps alone don't show whether spin–orbit coupling has inverted the bands.", "With spin–orbit coupling a gap in r²SCAN+rVV10 is usually too narrow, unless the bands are inverted, so it needn't be nearer the real one than the gap without."], "caution": "Some of these results are doubtful; see the notes after them.", "values": {"magnetic_order": "ferromagnetic", "kind_of_order_is_decided_in_this_method": false, "net_moment_μB_per_formula_unit": 3.0, "magnetisation_T": 0.071, "site_moments_μB": {"U": 2.63}, "with_spin_orbit": {"sizes_of_spin_moments_μB": {"U": 2.54}, "net_spin_moment_μB_per_formula_unit": 2.88}, "without_it_on_the_same_k_points": {"sizes_of_spin_moments_μB": {"U": 2.63}, "net_spin_moment_μB_per_formula_unit": 3.0}, "list_of_orders": [{"order": "spins opposed in none of the U–U pairs at 8.46 Å and all at 9.30 Å", "energy_meV_per_magnetic_atom": -0.2}, {"order": "parallel spins", "energy_meV_per_magnetic_atom": 0}, {"order": "spins opposed in 2/3 of the U–U pairs at 8.46 Å and 2/3 at 9.30 Å", "energy_meV_per_magnetic_atom": 0.7}, {"order": "spins opposed in 2/3 of the U–U pairs at 8.46 Å and 1/3 at 9.30 Å", "energy_meV_per_magnetic_atom": 0.7}]}, "structure": {"cell": {"a": 8.462, "c": 23.723}, "sites": [["Rb", "3a", 0, 0, 0], ["Rb", "9e", 0.5, 0, 0], ["Y", "9d", 0.5, 0, 0.5], ["U", "3b", 0, 0, 0.5], ["Se", "6c", 0, 0, 0.2324], ["Se", "18h", 0.1637, 0.8363, 0.1001]], "relaxed_in": "r²SCAN+rVV10", "starting_structure": "a calculated one from the Alexandria database"}, "ground_state": {"method": "r²SCAN+rVV10", "program": "dft", "energy_above_hull_meV_per_atom": 6}, "notes_on_the_results": {"notes": ["By their coarse meshes of k-points, the list's energies can be several meV off.", "The magnetic order is undecided, since the lowest states are too close to rank with confidence. One of them has opposed spins and no net moment, and the values are for another. The spins lie 8.5 Å or more apart and hardly couple, so they would be paramagnetic at all but the lowest temperatures.", "This is the lowest state found from five collinear starts. The list's distances and energies, per U, are from rougher runs with fewer k-points, on the structure relaxed from parallel spins. With the full k-points, and relaxed only where that promised a gain, the best other state lies 0.1 meV per U higher. The gap depends on the order: in r²SCAN+rVV10 and on the same k-points, another state, with opposed spins and no net moment, has a gap that is 0.07 eV wider. In the rougher runs, an opposed order at +0.7 meV per U has a gap in r²SCAN+rVV10 that is 0.13 eV wider than parallel spins'. The list leaves out the state without moments, which lies at +1859."]}}